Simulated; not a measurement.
{"formula": "Fe2Ta11Se8", "space_group": "Pnnm", "property": "band gap", "method": {"name": "HSE06, without phonons or spin–orbit coupling", "program": "dft", "known_error": "In our tests HSE06 left no gap in two magnets that are measured to have one of about 1 eV or more."}, "notes": ["The calculation keeps the crystal's symmetry, so it could miss a gap that needs orbitals or charges to order, or atoms to pair.", "Spin–orbit coupling, which is left out, can open a gap in a partly filled 4d or 5d shell.", "The remaining notes are on the crystal's structure and ground state.", "r²SCAN can give a metal moments that are too large, or that the real one lacks, and can choose the wrong order."], "structure": {"cell": {"a": 12.125, "b": 19.78, "c": 3.408}, "sites": [["Fe", "4g", 0.0998, 0.1287, 0], ["Ta", "2a", 0, 0, 0], ["Ta", "4g", 0.0497, 0.7582, 0], ["Ta", "4g", 0.3207, 0.5498, 0], ["Ta", "4g", 0.3271, 0.1466, 0], ["Ta", "4g", 0.3435, 0.7134, 0], ["Ta", "4g", 0.4385, 0.3853, 0], ["Se", "4g", 0.1113, 0.5544, 0], ["Se", "4g", 0.205, 0.9432, 0], ["Se", "4g", 0.2879, 0.2848, 0], ["Se", "4g", 0.4591, 0.8255, 0]], "relaxed_in": "r²SCAN", "starting_structure": "a calculated one from the Materials Project"}, "values": {"band_gap_eV": 0.0}, "ground_state": {"method": "r²SCAN", "program": "dft", "energy_above_hull_meV_per_atom": 12, "band_gap_eV": 0.0, "band_gap_with_spin_orbit_eV": 0.0, "magnetic_order": "antiferromagnetic"}, "run_times": {"this_property": ["HSE06 single point with band energies, 2 runs (84 atoms, 4 k-points, bands at 3 k-points, spin-polarised): 9.2 to 9.8 min each on 32 vCPUs (Intel Xeon).", "PBEsol+U single point, 6 runs (84 atoms, 4 k-points, spin-polarised): 23 to 66 s each on 16 vCPUs (AMD EPYC), summing to 3.9 min.", "PBEsol+U search for the lowest filling of the orbitals (84 atoms, 4 k-points, spin-polarised, light settings): 22 min on 32 vCPUs (Intel Xeon).", "Together these used 23 vCPU-hours."]}}